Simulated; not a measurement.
{"formula": "Rb2YPuTe4", "space_group": "P2/m", "property": "refractive index and optical absorption", "method": {"name": "r²SCAN+rVV10 by independent particles, moved to HSE06's gap, without excitons, local fields, phonons or spin–orbit coupling", "program": "dft", "known_error": "We have no test on magnets, and in our tests on 54 other crystals with direct gaps over 1.2 eV, it missed the refractive index measured below the gap by 3% on average."}, "notes": ["Spin–orbit coupling, which is left out, splits a partly filled f shell, and may change the gap and this spectrum markedly.", "The onsets share the error of HSE06's gap. We have no test on such magnets, and in our tests on four magnetic dioxides of actinides HSE06 missed the measured gap by 0.3 eV on average.", "The remaining notes are on the crystal's structure and ground state.", "A partly filled 5f shell has several states in r²SCAN, and a calculation can end in one that is up to 0.1 eV per atom above the lowest, with another gap and another ranking of the magnetic orders.", "With moments on an open 5f shell, the gap in r²SCAN+rVV10 was typically one to two thirds of HSE06's in our tests, both without spin–orbit coupling, which may narrow them.", "r²SCAN+rVV10 can choose the wrong magnetic order, or give one to a crystal that really has none."], "caution": "Some of these results are doubtful; see the notes after them.", "values": {"refractive_index_at_long_wavelengths": 2.37, "electronic_permittivity": 5.64, "refractive_index_at_589_nm": 2.59, "refractive_index_at_589_nm_by_polarisation": {"nearly perpendicular to the ab plane": 2.4, "along b": 2.66, "at 4° from a": 2.7}, "birefringence_at_long_wavelengths": 0.176, "birefringence_at_589_nm": 0.299, "abbe_number": null, "onset_of_direct_absorption_at_1_per_μm_eV": 2.5, "onset_above_band_gap_eV": 0.54, "onset_of_direct_absorption_at_10_per_μm_eV": 3.15, "direct_absorption_at_589_nm_per_μm": 0.41, "efficiency_of_an_ideal_solar_cell_0.5_μm_thick_by_direct_absorption_percent": 13.0}, "structure": {"cell": {"a": 7.855, "b": 4.571, "c": 8.804, "beta": 107.46}, "sites": [["Rb", "1a", 0, 0, 0], ["Rb", "1e", 0.5, 0.5, 0], ["Y", "1f", 0, 0.5, 0.5], ["Pu", "1g", 0.5, 0, 0.5], ["Te", "2m", 0.2299, 0, 0.7024], ["Te", "2n", 0.2611, 0.5, 0.2965]], "relaxed_in": "r²SCAN+rVV10", "starting_structure": "a calculated one from the Alexandria database"}, "ground_state": {"method": "r²SCAN+rVV10", "program": "dft", "energy_above_hull_meV_per_atom": 0, "magnetic_order": "antiferromagnetic"}, "notes_on_the_results": {"notes": ["Every transition is moved up by 1.05 eV, which makes the least direct gap 1.96 eV, as in HSE06. That is also its band gap.", "The transition across r²SCAN+rVV10's least direct gap is forbidden or nearly so: its Kane energy 2|p|²/m is under 0.01 eV. The first transition at that point whose mean Kane energy is 1 eV or more lies 1.57 eV higher.", "Direct absorption that is under 1 per μm, but can still matter in a thick piece, begins at the least direct gap of 1.96 eV.", "Some polarisation reaches 1 per μm at 2.23 eV, and at 2.75 eV all of them do, a spread of 0.52 eV. The first polarisation lies at 3° from a and the last perpendicular to the ab plane, 87° apart. In between, the strongest absorption falls back to 0.67 per μm, at 2.40 eV.", "Up to 9 eV, the mean ε₂, smoothed by 0.1 eV, has peaks of 6.4 at 4.0 eV and 7.7 at 7.0 eV.", "Light of 589 nm lies above the direct gap, so the index there is the real part of a complex one, which we haven't tested and which can change fast with the wavelength. The mean index rises by 0.2026 from 656 to 486 nm, for an Abbe number of 7.9, which doesn't count, since the crystal absorbs at or near those wavelengths.", "Sunlight (AM1.5G) offers 15.5 mA/cm² above the band gap of 1.96 eV, of which a film 500 nm thick on a mirror, with no reflection at its front, absorbs 8.6. With only the radiative loss of a perfect absorber with that gap, a film's efficiency would be 13.0%. That is as uncertain as the absorption near the edge.", "The shift exceeds the gap that it corrects, so the strength of the absorption near the edge is uncertain. Where that absorption is strong, the index is uncertain too, even at long wavelengths. In a magnet one shift for all transitions is crude, and those within an ion's own shell, which colour many such crystals, are missing. With Pu, spin–orbit coupling could lower the edge by anything from almost nothing to about 1.2 eV, and no value from this spectrum is corrected for that. If p, d or f levels of Pu and Te form a band edge, spin–orbit coupling mixes them, which can brighten a weak or forbidden transition, though not one that parity forbids, and can shrink the spread between polarisations. r²SCAN+rVV10 misplaces the f levels of Pu, so the transitions from or to them are unreliable.", "The remaining notes are on the crystal's structure and ground state.", "The ground state's moments on plutonium are the spins alone, without the orbital moments that spin–orbit coupling brings. The real moments on plutonium, and their order, may be quite different, or they may vanish."]}, "run_times": {"this_property": ["HSE06 single point with band energies, 2 runs (16 atoms, 20 k-points, bands at 9 k-points, spin-polarised): 14 to 18 min each on 32 vCPUs (Intel Xeon).", "PBEsol+U single point, 2 runs (16 atoms, 6 k-points, spin-polarised): 16 to 31 s each on 4 vCPUs (AMD EPYC).", "PBEsol+U search for the lowest filling of the orbitals (16 atoms, 6 k-points, spin-polarised, light settings): 2.5 min on 4 vCPUs (AMD EPYC).", "r²SCAN+rVV10 single point with independent-particle optics, 2 runs (16 atoms, 64 k-points, spin-polarised): 2.4 min (1 k-point for the optics, 62 empty bands) and 63 min (136 empty bands, k·p interpolation between the k-points) on 16 vCPUs (Intel Xeon).", "Together these used 34 vCPU-hours."]}}